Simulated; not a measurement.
{"formula": "TlCd2SbO6", "space_group": "R3", "property": "relaxed structure and formation energy", "method": {"name": "r²SCAN", "program": "our DFT code", "known_error": "On oxides and halides in our tests, it missed measured formation enthalpies by 0.07 eV per atom and volumes by 1% on average. Its competing phases and elements may have used any of our builds. Put on one zero, their energies agreed within 0.13 meV per atom in nine of ten, but about one magnetic run in fifty ended in another state."}, "notes": ["A learned potential took the relaxation's first steps, and DFT finished it. No distortion of lower symmetry was looked for, except any that an order of spins or orbitals brings, so the crystal may be unstable against one.", "The values with spin–orbit coupling rest on a further run, with no atom moved. All the others leave it out. In our tests on six compounds, our DFT code and VASP differed by 0.01 eV per atom on average in the coupling's effect on the formation energy.", "The hull is built from a list of measured and predicted phases of these elements, in the same method. Most of those were relaxed by a learned potential and then loosely by DFT, which in a few left the potential's cell as it was.", "Without spin–orbit coupling, which lowers free atoms of Tl, Pb, Bi and Po, the cohesive energy is too high.", "A label such as Cd1 counts that element's sites, in the structure's order.", "Our list of phases has no other structure of this formula, so none was compared.", "The gap of an oxide of Zn, Cd, In or tetravalent Sn in r²SCAN is often half the real one."], "caution": "Some of these results are doubtful; see the notes after them.", "structure": {"cell": {"a": 5.622, "c": 14.373}, "sites": [["Tl", "3a", 0, 0, 0], ["Cd", "3a", 0, 0, 0.2248], ["Cd", "3a", 0, 0, 0.7318], ["Sb", "3a", 0, 0, 0.5091], ["O", "9b", 0.02, 0.7328, 0.5988], ["O", "9b", 0.0528, 0.341, 0.1067]], "relaxed_in": "r²SCAN", "before_relaxation": {"source": "a calculated one from the Alexandria database", "space_group": "R3", "cell": {"a": 5.699, "c": 14.66}, "sites": [["Tl", "3a", 0, 0, 0], ["Cd", "3a", 0, 0, 0.2235], ["Cd", "3a", 0, 0, 0.7319], ["Sb", "3a", 0, 0, 0.5102], ["O", "9b", 0.0177, 0.732, 0.6001], ["O", "9b", 0.0514, 0.3404, 0.1084]]}}, "values": {"formation_energy_eV_per_atom": -1.281, "energy_above_hull_meV_per_atom": 17, "cohesive_energy_eV_per_atom": 3.66, "band_gap_eV": 0.59, "gap_is_direct": false, "least_direct_gap_eV": 0.63, "density_g_per_cm3": 8.19, "volume_Å3_per_atom": 13.11, "magnetic_order": "none", "formation_energy_with_spin_orbit_eV_per_atom": -1.265, "band_gap_with_spin_orbit_eV": 0.57, "least_direct_gap_with_spin_orbit_eV": 0.62, "dimensions_of_bonding": 3, "is_polar": true, "nearest_neighbours_Å": {"Sb–O": 1.98, "Tl–O": 2.2, "Cd–O": 2.21}, "neighbours": {"Tl": "6 O (3 at 2.20 and 3 at 2.35 Å) [TlO₆ octahedron, angles 82 to 102°]", "Cd1": "6 O (3 at 2.21 and 3 at 2.47 Å)", "Cd2": "6 O (3 at 2.23 and 3 at 2.47 Å) [CdO₆ octahedron, uneven bonds, angles 66 to 113°]", "Sb": "6 O (3 at 1.98 and 3 at 2.03 Å) [SbO₆ octahedron, angles 84 to 97°]", "O1": "1 Sb at 2.03 Å, 1 Tl at 2.20 Å and 2 Cd at 2.21 and 2.47 Å", "O2": "1 Sb at 1.98 Å, 2 Cd at 2.23 and 2.47 Å and 1 Tl at 2.35 Å"}, "shortest_distances_of_other_pairs_Å": {"Cd–Sb": 3.2, "Tl–Cd": 3.23, "Tl–Sb": 3.96, "Cd–Cd": 3.97}, "lowest_mixture_of_other_formulas": [{"formula": "Cd2Sb2O7", "space_group": "Fd-3m", "share_of_atoms": 0.55, "formation_energy_eV_per_atom": -1.547, "structure_is_from": "the Materials Project"}, {"formula": "Tl2O3", "space_group": "Ia-3", "share_of_atoms": 0.25, "formation_energy_eV_per_atom": -0.783, "structure_is_from": "the Materials Project"}, {"formula": "CdO", "space_group": "Fm-3m", "share_of_atoms": 0.2, "formation_energy_eV_per_atom": -1.257, "structure_is_from": "the Materials Project"}], "energy_above_that_mixture_meV_per_atom": 17}, "notes_on_the_results": {"notes": ["With a gap as narrow as this crystal's, r²SCAN can put the wrong valley lowest, as it does in Ge.", "Through its 6 O, Tl shares a face with 1 Cd, edges with 3 Cd, and corners with 3 Cd and 6 Sb. Through its 6 O, Cd1 shares a face with 1 Tl, edges with 3 Sb, and corners with 3 Tl and 6 Cd (Cd–O–Cd 116 to 122°). Through its 6 O, Cd2 shares a face with 1 Sb, edges with 3 Tl, and corners with 6 Cd (Cd–O–Cd 116 to 122°) and 3 Sb. Through its 6 O, Sb shares a face with 1 Cd, edges with 3 Cd, and corners with 6 Tl and 3 Cd.", "The formation energy is relative to hcp Tl, hcp Cd, rhombohedral Sb and O₂ molecules.", "No moments survive from a start with parallel spins.", "The band gap is indirect, from a point near k = (0, 0, 0.6) to Γ. At their nearest, the two edges' k-points lie 0.26 Å⁻¹ apart. The least direct gap lies at Γ. Here k is in the reciprocal axes of the conventional cell.", "Spin–orbit coupling changes the gap by at most a third, and on average narrows the direct gaps by under a third of the least one, so the bands are taken not to be inverted by it."]}, "run_times": {"relaxation_and_ground_state": ["The learned potential PET-MAD, first guess at the structure, which DFT may not use (10 atoms): 12 s on 4 vCPUs (AMD EPYC).", "Our DFT code, r²SCAN single point, 4 runs (10 atoms): from 11 s (98 k-points) to 26 s (400 k-points) on 4 vCPUs (Intel Xeon), summing to 72 s.", "Our DFT code, r²SCAN relaxation (10 atoms, 5×5×5 k-mesh, 6 steps): 9 s on 4 vCPUs (AMD EPYC).", "Our DFT code, r²SCAN single point with band energies (10 atoms, 6×6×6 k-mesh, bands at 173 k-points): 6 s on 16 vCPUs (AMD EPYC).", "Our DFT code, r²SCAN single point with band energies (10 atoms, 6×6×6 k-mesh, bands at 10 k-points): 14 s on 4 vCPUs (Intel Xeon).", "Our DFT code, r²SCAN+SOC single point with band energies, 2 runs (10 atoms, 98 k-points): 11 s (bands at 10 k-points) and 29 s (with a search for the band edges over many further k-points) on 16 vCPUs (Intel Xeon).", "Together these used 19 vCPU-minutes."]}}